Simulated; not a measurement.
{"formula": "Cs6SI2Cl2", "space_group": "C2/m", "property": "electric field gradients and quadrupole couplings", "method": {"name": "r²SCAN+rVV10", "program": "dft", "known_error": "In our tests on 74 crystals, 83 quadrupole couplings of various elements lay typically 10% from the measured ones, and within 25% four times in five, though small ones can be far off."}, "notes": ["The gradients are for atoms at rest. Vzz is the tensor's principal value of largest size. A coupling is the size of eQVzz/h, for the isotope's tabulated quadrupole moment Q (Stone, IAEA, INDC(NDS)-0833, 2021). A site's number counts its element's sites in the structure's order.", "Spin–orbit coupling is left out, which can move the gradients at and beside I. In our tests it moved some heavy elements' by next to nothing, and Bi's in Bi₂Se₃ by over half.", "The remaining notes are on the crystal's structure and ground state.", "The gap in r²SCAN+rVV10 is typically 20 to 30% too narrow, by our tests."], "caution": "Some of these results are doubtful; see the notes after them.", "values": {"sites": {"Cs1": {"Vzz_1e21_V_per_m2": -1.84, "asymmetry": 0.5, "isotope": "133Cs", "quadrupole_coupling_size_MHz": 0.152, "highest_NQR_line_MHz": 0.032}, "Cs2": {"Vzz_1e21_V_per_m2": -8.72, "asymmetry": 0.98, "isotope": "133Cs", "quadrupole_coupling_size_MHz": 0.723, "highest_NQR_line_MHz": 0.139}, "S": {"Vzz_1e21_V_per_m2": 0.71, "asymmetry": 0.35, "isotope": "33S", "quadrupole_coupling_size_MHz": 1.19, "highest_NQR_line_MHz": 0.607}, "I": {"Vzz_1e21_V_per_m2": -0.86, "asymmetry": 0.42, "isotope": "127I", "quadrupole_coupling_size_MHz": 14.3, "highest_NQR_line_MHz": 4.15}, "Cl": {"Vzz_1e21_V_per_m2": 0.197, "asymmetry": 0.47, "Vzz_axis": "at 75° to its shortest bond (to Cs)", "isotope": "35Cl", "quadrupole_coupling_size_MHz": 0.389, "highest_NQR_line_MHz": 0.202}}}, "structure": {"cell": {"a": 8.75, "b": 15.025, "c": 9.286, "beta": 108.08}, "sites": [["Cs", "4i", 0.2418, 0, 0.7871], ["Cs", "8j", 0.2247, 0.1667, 0.2045], ["S", "2a", 0, 0, 0], ["I", "4h", 0, 0.1733, 0.5], ["Cl", "4g", 0, 0.3384, 0]], "relaxed_in": "r²SCAN+rVV10", "starting_structure": "a calculated one from the Alexandria database"}, "ground_state": {"method": "r²SCAN+rVV10", "program": "dft", "energy_above_hull_meV_per_atom": 81, "magnetic_order": "none"}, "notes_on_the_results": {"notes": ["By Löwdin's projections, Cl's p orbital along the axis of Vzz holds 1.84 electrons, and the two across it 1.83 each on average. These counts move charge from anions to cations, so they compare only between sites with like neighbours, and to about 0.03 electron. In our tests an imbalance of under 0.2 electron followed the gradient poorly.", "Where the asymmetry is near 1, Vzz's sign and axis say little."]}, "run_times": {"this_property": ["r²SCAN+rVV10 single point with electric field gradients (11 atoms, 84 k-points): 13 s on 16 vCPUs (Intel Xeon).", "r²SCAN+rVV10 single point (11 atoms, 84 k-points): 19 s on 16 vCPUs (Intel Xeon).", "Together these used 8.5 vCPU-minutes."]}}